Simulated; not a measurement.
{"formula": "Mg2Mo3O8", "space_group": "P6_3mc", "property": "point defect", "of": {"defect": "Nb on Mo's site"}, "method": {"name": "HSE06 supercell at one k-point, with the atoms held where r²SCAN left them after a search in PBEsol, and corrected for its size", "program": "VASP 6.6.1, with our DFT code for the band gap and the permittivities, and pydefect 0.10.1 for the correction"}, "notes": ["Charges from +1 to −1 were calculated, in a supercell of 78 atoms whose images lie 10.0 Å apart. There, at one mean-value k-point, away from Γ, VASP relaxed ten defect structures with PBEsol, and then, with r²SCAN, the best at each charge that the defect held. A relaxation stops, often at its first step in the second functional, once it is predicted to gain under 4 meV more in the first or 8 meV in the second, and that gain is counted. One that runs out of steps may have up to 50 meV left. The size correction (after Kumagai and Oba) uses a static permittivity of 7 to 21 by axis.", "Where Nb has a partly filled d or f shell, its levels are less sure, since its structures and spins come from semilocal functionals, and a hybrid too can misplace such a shell.", "Only the nearest neighbours are listed, so longer bonds may be left out.", "The remaining notes are on the crystal's structure and ground state.", "A real form can lie above another if it is made at high pressure or temperature. DFT can also misrank two forms, as r²SCAN puts rutile above anatase, and hcp Co above bcc."], "caution": "The crystal's structure or ground state is in some doubt; see the notes after the results.", "structure": {"cell": {"a": 5.752, "c": 10.338}, "sites": [["Mg", "2b", "1/3", "2/3", 0], ["Mg", "2b", "1/3", "2/3", 0.3947], ["Mo", "6c", 0.1826, 0.8174, 0.6799], ["O", "2a", 0, 0, 0.0836], ["O", "2b", "1/3", "2/3", 0.8172], ["O", "6c", 0.1688, 0.8312, 0.2729], ["O", "6c", 0.4836, 0.5164, 0.5492]], "relaxed_in": "r²SCAN", "starting_structure": "a calculated one from the Materials Project"}, "values": {"host_band_gap_eV": 1.9, "stable_charges": [1, 0, -1], "transition_levels": [{"charges": "+1/0", "above_valence_band_eV": 0.71, "below_conduction_band_eV": 1.2}, {"charges": "0/-1", "above_valence_band_eV": 1.41, "below_conduction_band_eV": 0.49}]}, "ground_state": {"method": "r²SCAN", "program": "our DFT code", "energy_above_hull_meV_per_atom": 59, "magnetic_order": "none"}, "notes_on_the_results": {"notes": ["VASP then ran HSE06 on three of the defect's structures and on the perfect cell, with the atoms held. Those are the states that were stable in r²SCAN or might become so, with any other spin that lay lowest in PBEsol but that neither of the two could hold, and the hybrid hasn't tested any other charge. The valence-band top is the perfect cell's highest level, moved by r²SCAN's step from its k-point to the true top, and the gap of 1.9 eV is HSE06's by our DFT code.", "As the Fermi level rises through the gap, the defect's charge goes from +1 to 0, then −1. (+1/0) lies 0.71 eV above the valence-band top and 1.20 eV below the conduction-band bottom. (0/−1) lies 1.41 eV above the valence-band top and 0.49 eV below the conduction-band bottom.", "Counting from the valence-band top, the study from r²SCAN's energies, in the same gap, has (+1/0) at 0.75 eV; (0/−1) at 1.40 eV.", "At a charge of +1, it has 6 O at 1.96 to 2.11 Å, where Mo had 6 O at 2.00 to 2.07 Å. At a charge of 0, with one unpaired electron and 86% of the atoms' spin on two Mo and one Nb, it has 6 O at 2.03 to 2.10 Å, where Mo had 6 O at 2.00 to 2.07 Å. At a charge of −1, it has 6 O at 2.07 to 2.13 Å, where Mo had 6 O at 2.00 to 2.07 Å.", "The remaining notes are on the crystal's structure and ground state.", "The crystal lies 59 meV per atom above another structure of this formula, one from our own calculations in space group P6_3mc too but with its atoms arranged differently.", "At its size, the gap in r²SCAN is typically 20 to 40% too narrow, by our tests, and can be under half the real one."], "on_the_method": {"known_error": "Only two deep acceptors' levels were checked, which were 0.06 and 0.13 eV deeper than measured."}}, "run_times": {"this_property": ["Our DFT code, r²SCAN single point (26 atoms, 48 k-points): 7 s on 4 vCPUs (AMD EPYC).", "Our DFT code, HSE06 single point with band energies (26 atoms, 75 k-points, bands at 2 k-points): 2.0 min on 16 vCPUs (AMD EPYC).", "Our DFT code, r²SCAN single point with band energies (26 atoms, 75 k-points, bands at 4 k-points): 11 s on 4 vCPUs (AMD EPYC).", "Our DFT code, r²SCAN DFPT Γ-point phonons, permittivity and Born charges with their ground state (26 atoms, 108 k-points, further k-points of its own for the field's response): 1.9 min on 16 vCPUs (AMD EPYC).", "pydefect, finite-size charge corrections, 12 runs: 2 to 4 s each on 4 vCPUs (AMD EPYC), summing to 34 s.", "Its runs, timed or not, include those on the perfect crystal, and the semilocal search for the defect's structures."]}}